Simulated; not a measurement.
{"material": "monolayer antimonene on Al(111)", "family": "contacts to monolayer semiconductors", "design": {"channel": "antimonene", "contact": "Al", "face": null}, "system": "monolayer antimonene on Al(111)", "channel": "antimonene", "contact": "Al", "contact_structure": "fcc", "contact_face": "(111)", "method": "One unstrained sheet on a slab of the contact, relaxed in r²SCAN+rVV10 by our DFT code, with 0.1 eV of Gaussian smearing, from a structure that the learned potential PET-MAD had chosen and relaxed. The Fermi level and the electrostatic potential are from r²SCAN+rVV10 single points in our DFT code. The work of separation is from r²SCAN+rVV10 single points on the whole and its two parts, in our DFT code. The free sheet's HSE06 band edges, from our DFT code, with corrections for spin–orbit coupling and the k-mesh from r²SCAN+rVV10 in VASP 6.6.1 (our patched build), are placed by the electrostatic potential at the sheet's innermost atoms. The values are the cells' weighted mean. The sheet can shift the work function even of this contact's underside, so that is taken from a single point on each bare slab, with the contact's atoms left in place, in r²SCAN+rVV10 in our DFT code. The change in the vacuum level is counted from that bare underside too, so it includes any change that the sheet makes by moving the contact's top atoms.", "check_against_measurements": {"summary": "Against published spectra of 18 monolayers on clean conductors (such as those of Bruix et al.), hole barriers were 0.20 eV off (root mean square, and 0.64 at worst), and the change from one channel to another 0.13 eV off, while three monolayer transistors' electron barriers (Xing et al. and Liu et al.) were 0.16 to 0.63 eV under the calculated ones. The change from one contact to another is much less sure: in those spectra it was 0.23 eV off, no better than predicting no change (0.20), and in devices, mostly of thicker flakes that were calculated as one sheet, it was 0.34 eV off against 0.42, a gain that rests on one laboratory's series, with only 5 of 14 large calculated changes measured at half their size or more. One more measured contact gave no result, as its relaxation didn't settle. A later comparison, with one spectrum each of MoSSe, WSSe, PtTe₂, phosphorene, arsenene and PbI₂ (such as that of Sakano et al.), was worse: their hole barriers were 0.38 eV off (0.73 for phosphorene), and a change of channel 0.41 eV, against 0.73 for predicting none. Beyond those, only the dichalcogenides of Mo and W, PtSe₂, InSe and GaSe were compared. The other properties, the metallic compounds and most of the other contacts weren't.", "properties": {"electron barrier": {"bar": "missed, with an error of 0.23 eV in a change of contact in spectra, against 0.20 for predicting no change, though it met the bar in devices and, over all the spectra, for a change of channel", "least_change_taken_as_resolved": "0.45 eV"}, "hole barrier": {"bar": "missed, with an error of 0.23 eV in a change of contact in spectra, against 0.20 for predicting no change, though it met the bar in devices and, over all the spectra, for a change of channel", "least_change_taken_as_resolved": "0.45 eV"}}, "failed": {"a barrier's change between two contacts, against spectra": "an error in a change of 0.23 eV, against a bar of 0.40 and 0.20 for predicting no change, though it beat that against devices"}}, "limits": "This is an ideal, clean and static contact to an undoped sheet, unlike a metal that is evaporated straight onto one. The free sheet's edges are moved rigidly, which leaves out the contact's screening of the gap and the mixing of their states. Barriers read from transistors can be far lower. Only pure Fe, Co and Ni have spin, and no charge density wave is looked for, though a contact's free top layer can relax into one. A thin slab's work function and the change in its vacuum level swing with its thickness, and the sheet can settle differently on each slab. Here the two slabs' changes are 0.11 eV apart (2.6% of the work function).", "definitions": "The electron barrier is the sheet's conduction edge less the Fermi level, and the hole barrier the Fermi level less its valence edge. The spacing is between the two facing planes of atoms. The work of separation parts the two without letting either relax.", "free_sheet": {"structure": "buckled honeycomb", "lattice_A": [4.071, 4.071], "ionisation_energy_eV": 4.9, "electron_affinity_eV": 3.431}, "values": {"electron_barrier_eV": 0.642, "hole_barrier_eV": 0.827, "work_function_of_slab_underside_eV": 4.157, "vacuum_level_change_on_adding_sheet_eV": -0.025, "rigid_work_of_separation_J_per_m2": 0.563, "spacing_between_outer_planes_A": 2.78}, "cells": [{"contact_thickness": "4 planes", "contact_strains": [-0.0067, -0.0067], "area_A2": 129.15, "weight": 0.5, "values": {"electron_barrier_eV": 0.548, "hole_barrier_eV": 0.922, "work_function_of_slab_underside_eV": 4.123, "vacuum_level_change_on_adding_sheet_eV": -0.079, "rigid_work_of_separation_J_per_m2": 0.59, "spacing_between_outer_planes_A": 2.78}, "largest_force_eV_per_A": 0.035, "structure_from_learned_potential": {"cell_A": [[12.212, 0.0, 0.0], [-6.106, 10.576, 0.0], [0.0, 0.0, 25.465]], "symbols": ["Sb", "Sb", "Sb", "Sb", "Sb", "Sb", "Sb", "Sb", "Sb", "Sb", "Sb", "Sb", "Sb", "Sb", "Sb", "Sb", "Sb", "Sb", "Al", "Al", "Al", "Al", "Al", "Al", "Al", "Al", "Al", "Al", "Al", "Al", "Al", "Al", "Al", "Al", "Al", "Al", "Al", "Al", "Al", "Al", "Al", "Al", "Al", "Al", "Al", "Al", "Al", "Al", "Al", "Al", "Al", "Al", "Al", "Al", "Al", "Al", "Al", "Al", "Al", "Al", "Al", "Al", "Al", "Al", "Al", "Al", "Al", "Al", "Al", "Al", "Al", "Al", "Al", "Al", "Al", "Al", "Al", "Al", "Al", "Al", "Al", "Al", "Al", "Al", "Al", "Al", "Al", "Al", "Al", "Al", "Al", "Al", "Al", "Al"], "positions_A": [[1.153, 4.436, 16.775], [3.168, 5.658, 18.427], [-0.936, 8.053, 16.835], [1.134, 9.206, 18.44], [-2.962, 11.556, 16.697], [-0.948, 12.71, 18.423], [5.135, 4.459, 16.652], [7.158, 5.617, 18.432], [3.112, 8.002, 16.709], [5.122, 9.196, 18.465], [1.086, 11.571, 16.699], [3.127, 12.644, 18.448], [9.214, 4.428, 16.818], [11.289, 5.637, 18.377], [7.119, 7.977, 16.797], [9.176, 9.212, 18.396], [5.17, 11.504, 16.686], [7.18, 12.667, 18.436], [-3.538, 9.453, 13.917], [-3.21, 6.684, 13.994], [-0.97, 8.36, 14.036], [1.278, 10.012, 13.952], [-0.653, 5.573, 13.905], [1.584, 7.228, 14.018], [3.86, 8.93, 14.005], [-0.34, 2.795, 14.004], [1.946, 4.465, 14.021], [4.172, 6.135, 13.97], [6.402, 7.779, 14.034], [0.026, -0.015, 14.022], [2.213, 1.689, 13.991], [4.466, 3.306, 13.994], [6.761, 5.013, 13.946], [4.83, 0.544, 14.009], [7.054, 2.263, 14.02], [9.319, 3.883, 14.036], [9.625, 1.11, 13.971], [1.607, 0.186, 11.652], [-4.178, 7.978, 11.652], [-1.928, 9.648, 11.652], [6.427, 0.742, 11.652], [-1.607, 6.865, 11.652], [0.643, 8.535, 11.652], [2.892, 10.205, 11.652], [-1.286, 4.082, 11.652], [0.964, 5.752, 11.652], [3.214, 7.422, 11.652], [5.463, 9.092, 11.652], [11.248, 1.299, 11.652], [1.286, 2.969, 11.652], [3.535, 4.638, 11.652], [5.785, 6.308, 11.652], [3.856, 1.855, 11.652], [6.106, 3.525, 11.652], [8.356, 5.195, 11.652], [8.677, 2.412, 11.652], [0.643, 1.484, 9.334], [-5.142, 9.277, 9.334], [3.214, 0.371, 9.334], [5.463, 2.041, 9.334], [-2.571, 8.164, 9.334], [-0.321, 9.834, 9.334], [8.034, 0.928, 9.334], [-2.25, 5.381, 9.334], [0.0, 7.05, 9.334], [2.25, 8.72, 9.334], [4.499, 10.39, 9.334], [10.284, 2.598, 9.334], [0.321, 4.267, 9.334], [2.571, 5.937, 9.334], [4.82, 7.607, 9.334], [2.892, 3.154, 9.334], [5.142, 4.824, 9.334], [7.391, 6.494, 9.334], [7.713, 3.711, 9.334], [-0.321, 2.783, 7.0], [0.0, 0.0, 7.0], [2.25, 1.67, 7.0], [4.499, 3.34, 7.0], [-3.535, 9.463, 7.0], [4.82, 0.557, 7.0], [7.07, 2.226, 7.0], [-3.214, 6.679, 7.0], [-0.964, 8.349, 7.0], [1.286, 10.019, 7.0], [9.641, 1.113, 7.0], [9.32, 3.896, 7.0], [-0.643, 5.566, 7.0], [1.607, 7.236, 7.0], [3.856, 8.906, 7.0], [1.928, 4.453, 7.0], [4.178, 6.123, 7.0], [6.427, 7.793, 7.0], [6.749, 5.01, 7.0]]}, "structure_after_dft": {"cell_A": [[12.212, 0.0, 0.0], [-6.106, 10.576, 0.0], [0.0, 0.0, 25.465]], "symbols": ["Sb", "Sb", "Sb", "Sb", "Sb", "Sb", "Sb", "Sb", "Sb", "Sb", "Sb", "Sb", "Sb", "Sb", "Sb", "Sb", "Sb", "Sb", "Al", "Al", "Al", "Al", "Al", "Al", "Al", "Al", "Al", "Al", "Al", "Al", "Al", "Al", "Al", "Al", "Al", "Al", "Al", "Al", "Al", "Al", "Al", "Al", "Al", "Al", "Al", "Al", "Al", "Al", "Al", "Al", "Al", "Al", "Al", "Al", "Al", "Al", "Al", "Al", "Al", "Al", "Al", "Al", "Al", "Al", "Al", "Al", "Al", "Al", "Al", "Al", "Al", "Al", "Al", "Al", "Al", "Al", "Al", "Al", "Al", "Al", "Al", "Al", "Al", "Al", "Al", "Al", "Al", "Al", "Al", "Al", "Al", "Al", "Al", "Al"], "positions_A": [[1.146, 4.473, 16.794], [3.196, 5.671, 18.4], [-0.961, 8.029, 16.859], [1.132, 9.204, 18.388], [-2.969, 11.543, 16.707], [-0.952, 12.716, 18.398], [5.177, 4.469, 16.674], [7.183, 5.636, 18.422], [3.102, 7.987, 16.673], [5.122, 9.223, 18.348], [1.071, 11.556, 16.695], [3.134, 12.66, 18.383], [9.247, 4.477, 16.822], [11.31, 5.646, 18.426], [7.17, 7.985, 16.781], [9.182, 9.22, 18.416], [5.175, 11.558, 16.628], [7.178, 12.682, 18.398], [-3.537, 9.458, 13.926], [-3.22, 6.675, 13.931], [-0.976, 8.335, 14.006], [1.278, 9.999, 13.953], [-0.65, 5.558, 13.907], [1.592, 7.218, 13.964], [3.864, 8.914, 13.953], [-0.338, 2.787, 13.959], [1.93, 4.444, 13.978], [4.174, 6.124, 13.951], [6.42, 7.786, 13.974], [0.011, -0.015, 13.949], [2.23, 1.675, 13.956], [4.477, 3.32, 13.959], [6.746, 5.012, 13.944], [4.822, 0.54, 13.968], [7.062, 2.246, 13.972], [9.309, 3.893, 13.986], [9.624, 1.11, 13.952], [1.607, 0.186, 11.639], [-4.178, 7.978, 11.639], [-1.928, 9.648, 11.639], [6.427, 0.742, 11.639], [-1.607, 6.865, 11.639], [0.643, 8.535, 11.639], [2.892, 10.205, 11.639], [-1.286, 4.082, 11.639], [0.964, 5.752, 11.639], [3.214, 7.422, 11.639], [5.463, 9.092, 11.639], [11.248, 1.299, 11.639], [1.286, 2.969, 11.639], [3.535, 4.638, 11.639], [5.785, 6.308, 11.639], [3.856, 1.855, 11.639], [6.106, 3.525, 11.639], [8.356, 5.195, 11.639], [8.677, 2.412, 11.639], [0.643, 1.484, 9.367], [-5.142, 9.277, 9.367], [3.214, 0.371, 9.367], [5.463, 2.041, 9.367], [-2.571, 8.164, 9.367], [-0.321, 9.834, 9.367], [8.034, 0.928, 9.367], [-2.25, 5.381, 9.367], [0.0, 7.05, 9.367], [2.25, 8.72, 9.367], [4.499, 10.39, 9.367], [10.284, 2.598, 9.367], [0.321, 4.267, 9.367], [2.571, 5.937, 9.367], [4.82, 7.607, 9.367], [2.892, 3.154, 9.367], [5.142, 4.824, 9.367], [7.391, 6.494, 9.367], [7.713, 3.711, 9.367], [-0.321, 2.783, 7.059], [0.0, 0.0, 7.059], [2.25, 1.67, 7.059], [4.499, 3.34, 7.059], [-3.535, 9.463, 7.059], [4.82, 0.557, 7.059], [7.07, 2.226, 7.059], [-3.214, 6.679, 7.059], [-0.964, 8.349, 7.059], [1.286, 10.019, 7.059], [9.641, 1.113, 7.059], [9.32, 3.896, 7.059], [-0.643, 5.566, 7.059], [1.607, 7.236, 7.059], [3.856, 8.906, 7.059], [1.928, 4.453, 7.059], [4.178, 6.123, 7.059], [6.427, 7.793, 7.059], [6.749, 5.01, 7.059]]}}, {"contact_thickness": "5 planes", "contact_strains": [-0.0067, -0.0067], "area_A2": 129.15, "weight": 0.5, "values": {"electron_barrier_eV": 0.737, "hole_barrier_eV": 0.732, "work_function_of_slab_underside_eV": 4.191, "vacuum_level_change_on_adding_sheet_eV": 0.03, "rigid_work_of_separation_J_per_m2": 0.535, "spacing_between_outer_planes_A": 2.781}, "largest_force_eV_per_A": 0.016, "structure_from_learned_potential": {"cell_A": [[12.212, 0.0, 0.0], [-6.106, 10.576, 0.0], [0.0, 0.0, 27.775]], "symbols": ["Sb", "Sb", "Sb", "Sb", "Sb", "Sb", "Sb", "Sb", "Sb", "Sb", "Sb", "Sb", "Sb", "Sb", "Sb", "Sb", "Sb", "Sb", "Al", "Al", "Al", "Al", "Al", "Al", "Al", "Al", "Al", "Al", "Al", "Al", "Al", "Al", "Al", "Al", "Al", "Al", "Al", "Al", "Al", "Al", "Al", "Al", "Al", "Al", "Al", "Al", "Al", "Al", "Al", "Al", "Al", "Al", "Al", "Al", "Al", "Al", "Al", "Al", "Al", "Al", "Al", "Al", "Al", "Al", "Al", "Al", "Al", "Al", "Al", "Al", "Al", "Al", "Al", "Al", "Al", "Al", "Al", "Al", "Al", "Al", "Al", "Al", "Al", "Al", "Al", "Al", "Al", "Al", "Al", "Al", "Al", "Al", "Al", "Al", "Al", "Al", "Al", "Al", "Al", "Al", "Al", "Al", "Al", "Al", "Al", "Al", "Al", "Al", "Al", "Al", "Al", "Al", "Al"], "positions_A": [[1.142, 4.441, 19.084], [3.155, 5.656, 20.742], [-0.939, 8.044, 19.138], [1.124, 9.196, 20.753], [-2.967, 11.553, 19.019], [-0.95, 12.705, 20.74], [5.134, 4.459, 18.981], [7.166, 5.626, 20.743], [3.113, 8.003, 19.028], [5.131, 9.191, 20.775], [1.084, 11.566, 19.016], [3.123, 12.656, 20.759], [9.214, 4.435, 19.12], [11.28, 5.638, 20.698], [7.13, 7.982, 19.101], [9.186, 9.202, 20.714], [5.168, 11.506, 19.006], [7.179, 12.676, 20.75], [-3.541, 9.452, 16.228], [-3.212, 6.682, 16.3], [-0.973, 8.359, 16.337], [1.278, 10.008, 16.265], [-0.654, 5.571, 16.215], [1.584, 7.225, 16.321], [3.859, 8.927, 16.314], [-0.339, 2.793, 16.305], [1.948, 4.46, 16.327], [4.171, 6.133, 16.277], [6.4, 7.777, 16.337], [0.023, -0.015, 16.327], [2.215, 1.687, 16.302], [4.469, 3.307, 16.306], [6.759, 5.012, 16.255], [4.828, 0.544, 16.313], [7.054, 2.26, 16.328], [9.318, 3.88, 16.337], [9.625, 1.108, 16.28], [1.607, 0.186, 13.965], [-4.178, 7.978, 13.965], [-1.928, 9.648, 13.965], [6.427, 0.742, 13.965], [-1.607, 6.865, 13.965], [0.643, 8.535, 13.965], [2.892, 10.205, 13.965], [-1.286, 4.082, 13.965], [0.964, 5.752, 13.965], [3.214, 7.422, 13.965], [5.463, 9.092, 13.965], [11.248, 1.299, 13.965], [1.286, 2.969, 13.965], [3.535, 4.638, 13.965], [5.785, 6.308, 13.965], [3.856, 1.855, 13.965], [6.106, 3.525, 13.965], [8.356, 5.195, 13.965], [8.677, 2.412, 13.965], [0.643, 1.484, 11.649], [-5.142, 9.277, 11.649], [3.214, 0.371, 11.649], [5.463, 2.041, 11.649], [-2.571, 8.164, 11.649], [-0.321, 9.834, 11.649], [8.034, 0.928, 11.649], [-2.25, 5.381, 11.649], [0.0, 7.05, 11.649], [2.25, 8.72, 11.649], [4.499, 10.39, 11.649], [10.284, 2.598, 11.649], [0.321, 4.267, 11.649], [2.571, 5.937, 11.649], [4.82, 7.607, 11.649], [2.892, 3.154, 11.649], [5.142, 4.824, 11.649], [7.391, 6.494, 11.649], [7.713, 3.711, 11.649], [-0.321, 2.783, 9.333], [0.0, 0.0, 9.333], [2.25, 1.67, 9.333], [4.499, 3.34, 9.333], [-3.535, 9.463, 9.333], [4.82, 0.557, 9.333], [7.07, 2.226, 9.333], [-3.214, 6.679, 9.333], [-0.964, 8.349, 9.333], [1.286, 10.019, 9.333], [9.641, 1.113, 9.333], [9.32, 3.896, 9.333], [-0.643, 5.566, 9.333], [1.607, 7.236, 9.333], [3.856, 8.906, 9.333], [1.928, 4.453, 9.333], [4.178, 6.123, 9.333], [6.427, 7.793, 9.333], [6.749, 5.01, 9.333], [-1.286, 4.082, 7.0], [11.248, 1.299, 7.0], [1.286, 2.969, 7.0], [3.535, 4.638, 7.0], [1.607, 0.186, 7.0], [3.856, 1.855, 7.0], [6.106, 3.525, 7.0], [-4.178, 7.978, 7.0], [-1.928, 9.648, 7.0], [6.427, 0.742, 7.0], [8.677, 2.412, 7.0], [8.356, 5.195, 7.0], [-1.607, 6.865, 7.0], [0.643, 8.535, 7.0], [2.892, 10.205, 7.0], [0.964, 5.752, 7.0], [3.214, 7.422, 7.0], [5.463, 9.092, 7.0], [5.785, 6.308, 7.0]]}, "structure_after_dft": {"cell_A": [[12.212, 0.0, 0.0], [-6.106, 10.576, 0.0], [0.0, 0.0, 27.775]], "symbols": ["Sb", "Sb", "Sb", "Sb", "Sb", "Sb", "Sb", "Sb", "Sb", "Sb", "Sb", "Sb", "Sb", "Sb", "Sb", "Sb", "Sb", "Sb", "Al", "Al", "Al", "Al", "Al", "Al", "Al", "Al", "Al", "Al", "Al", "Al", "Al", "Al", "Al", "Al", "Al", "Al", "Al", "Al", "Al", "Al", "Al", "Al", "Al", "Al", "Al", "Al", "Al", "Al", "Al", "Al", "Al", "Al", "Al", "Al", "Al", "Al", "Al", "Al", "Al", "Al", "Al", "Al", "Al", "Al", "Al", "Al", "Al", "Al", "Al", "Al", "Al", "Al", "Al", "Al", "Al", "Al", "Al", "Al", "Al", "Al", "Al", "Al", "Al", "Al", "Al", "Al", "Al", "Al", "Al", "Al", "Al", "Al", "Al", "Al", "Al", "Al", "Al", "Al", "Al", "Al", "Al", "Al", "Al", "Al", "Al", "Al", "Al", "Al", "Al", "Al", "Al", "Al", "Al"], "positions_A": [[1.115, 4.449, 19.127], [3.164, 5.633, 20.74], [-0.985, 8.005, 19.196], [1.094, 9.163, 20.759], [-3.019, 11.518, 19.05], [-0.981, 12.67, 20.723], [5.143, 4.429, 19.016], [7.154, 5.579, 20.765], [3.086, 7.974, 19.056], [5.104, 9.168, 20.757], [1.051, 11.507, 19.044], [3.091, 12.606, 20.753], [9.221, 4.409, 19.178], [11.269, 5.617, 20.757], [7.128, 7.94, 19.154], [9.155, 9.19, 20.749], [5.15, 11.491, 19.041], [7.154, 12.668, 20.749], [-3.529, 9.451, 16.27], [-3.208, 6.685, 16.291], [-0.965, 8.355, 16.374], [1.287, 9.995, 16.302], [-0.654, 5.571, 16.261], [1.588, 7.222, 16.318], [3.874, 8.932, 16.322], [-0.338, 2.79, 16.302], [1.95, 4.46, 16.344], [4.173, 6.137, 16.295], [6.409, 7.786, 16.36], [0.028, -0.016, 16.328], [2.216, 1.691, 16.318], [4.476, 3.305, 16.314], [6.769, 5.023, 16.288], [4.84, 0.542, 16.31], [7.063, 2.263, 16.328], [9.323, 3.886, 16.365], [9.624, 1.117, 16.3], [1.607, 0.186, 13.954], [-4.178, 7.978, 13.954], [-1.928, 9.648, 13.954], [6.427, 0.742, 13.954], [-1.607, 6.865, 13.954], [0.643, 8.535, 13.954], [2.892, 10.205, 13.954], [-1.286, 4.082, 13.954], [0.964, 5.752, 13.954], [3.214, 7.422, 13.954], [5.463, 9.092, 13.954], [11.248, 1.299, 13.954], [1.286, 2.969, 13.954], [3.535, 4.638, 13.954], [5.785, 6.308, 13.954], [3.856, 1.855, 13.954], [6.106, 3.525, 13.954], [8.356, 5.195, 13.954], [8.677, 2.412, 13.954], [0.643, 1.484, 11.642], [-5.142, 9.277, 11.642], [3.214, 0.371, 11.642], [5.463, 2.041, 11.642], [-2.571, 8.164, 11.642], [-0.321, 9.834, 11.642], [8.034, 0.928, 11.642], [-2.25, 5.381, 11.642], [0.0, 7.05, 11.642], [2.25, 8.72, 11.642], [4.499, 10.39, 11.642], [10.284, 2.598, 11.642], [0.321, 4.267, 11.642], [2.571, 5.937, 11.642], [4.82, 7.607, 11.642], [2.892, 3.154, 11.642], [5.142, 4.824, 11.642], [7.391, 6.494, 11.642], [7.713, 3.711, 11.642], [-0.321, 2.783, 9.327], [0.0, 0.0, 9.327], [2.25, 1.67, 9.327], [4.499, 3.34, 9.327], [-3.535, 9.463, 9.327], [4.82, 0.557, 9.327], [7.07, 2.226, 9.327], [-3.214, 6.679, 9.327], [-0.964, 8.349, 9.327], [1.286, 10.019, 9.327], [9.641, 1.113, 9.327], [9.32, 3.896, 9.327], [-0.643, 5.566, 9.327], [1.607, 7.236, 9.327], [3.856, 8.906, 9.327], [1.928, 4.453, 9.327], [4.178, 6.123, 9.327], [6.427, 7.793, 9.327], [6.749, 5.01, 9.327], [-1.286, 4.082, 6.968], [11.248, 1.299, 6.968], [1.286, 2.969, 6.968], [3.535, 4.638, 6.968], [1.607, 0.186, 6.968], [3.856, 1.855, 6.968], [6.106, 3.525, 6.968], [-4.178, 7.978, 6.968], [-1.928, 9.648, 6.968], [6.427, 0.742, 6.968], [8.677, 2.412, 6.968], [8.356, 5.195, 6.968], [-1.607, 6.865, 6.968], [0.643, 8.535, 6.968], [2.892, 10.205, 6.968], [0.964, 5.752, 6.968], [3.214, 7.422, 6.968], [5.463, 9.092, 6.968], [5.785, 6.308, 6.968]]}}], "run_times": ["starting structure from the learned potential PET-MAD, 2 runs (94 to 113 atoms): 76 to 92 s each on 16 vCPUs (Intel Xeon).", "r²SCAN+rVV10 relaxation in our DFT code (94 atoms): 303 s on 16 vCPUs (AMD EPYC).", "r²SCAN+rVV10 single point in our DFT code, 2 runs (94 to 113 atoms): 77 to 144 s each on 60 vCPUs (AMD EPYC, Intel Xeon).", "r²SCAN+rVV10 single points on the whole and its two parts in our DFT code (94 atoms): 342 s on 16 vCPUs (Intel Xeon).", "r²SCAN+rVV10 relaxation in our DFT code (113 atoms): 155 s on 60 vCPUs (AMD EPYC).", "r²SCAN+rVV10 single points on the whole and its two parts in our DFT code (113 atoms): 64 s on 60 vCPUs (AMD EPYC).", "single point in r²SCAN+rVV10, in our DFT code, 2 runs (76 to 95 atoms): 20 to 27 s each on 16 vCPUs (AMD EPYC)."]}